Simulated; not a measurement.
{"formula": "CsBrF4", "space_group": "Immm", "property": "electronic permittivity and Born charges", "method": {"name": "HSE06 perturbation theory, with the ions held, on the structure from r²SCAN", "program": "dft", "known_error": "In our tests of HSE06 on 19 crystals without moments, the electronic permittivity was typically 2% from the measured one, and at worst 35% too low."}, "notes": ["The indices and the reflectance, at normal incidence, hold well below the gap and above the vibrations, and the polarisability is by Clausius and Mossotti's relation. A single permittivity is a mean over directions, and the single index and the reflectance follow from the mean electronic permittivity. The principal indices are listed lowest first, and the birefringence is their spread.", "Tensors have x along a and y in the plane of a and b, and a Born tensor is that of the atom at its site's listed position, with a row for each direction of the field. An element's sites are numbered in the structure's order.", "The structure's stability wasn't tested in HSE06.", "The remaining notes are on the crystal's structure and ground state.", "The gap of a halide in r²SCAN is typically 25 to 35% too narrow, by our tests."], "values": {"electronic_permittivity": 2.41, "refractive_index": 1.55, "principal_refractive_indices": [1.402, 1.615, 1.627], "birefringence": 0.225, "reflectance_below_the_gap": 0.047, "electronic_polarisability_Å3_per_formula_unit": 8.99, "electronic_permittivity_tensor": [[1.97, 0, 0], [0, 2.61, 0], [0, 0, 2.65]], "born_charges_e": [{"site": "Cs", "mean": 1.42, "tensor": [[1.31, 0, 0], [0, 1.34, 0], [0, 0, 1.6]]}, {"site": "Br1", "mean": 3.22, "tensor": [[1.18, 0, 0], [0, 4.11, 0], [0, 0, 4.39]]}, {"site": "Br2", "mean": 3.18, "tensor": [[0.88, 0, 0], [0, 4.69, 0], [0, 0, 3.97]]}, {"site": "F1", "mean": -1.18, "tensor": [[-0.52, 0, 0], [0, -2.51, 0], [0, 0, -0.51]]}, {"site": "F2", "mean": -1.12, "tensor": [[-0.6, 0, 0], [0, -0.5, 0], [0, 0, -2.24]]}, {"site": "F3", "mean": -1.16, "tensor": [[-0.61, 0, 0], [0, -1.36, -1.0], [0, -0.95, -1.51]]}]}, "structure": {"cell": {"a": 5.538, "b": 6.924, "c": 12.302}, "sites": [["Cs", "4i", 0, 0, 0.2164], ["Br", "2b", 0, 0.5, 0.5], ["Br", "2d", 0.5, 0, 0.5], ["F", "4g", 0, 0.2247, 0], ["F", "4j", 0.5, 0, 0.3436], ["F", "8l", 0, 0.308, 0.3881]], "relaxed_in": "r²SCAN", "starting_structure": "a calculated one from the Materials Project"}, "ground_state": {"method": "r²SCAN", "program": "dft", "energy_above_hull_meV_per_atom": 0, "magnetic_order": "none"}, "run_times": {"this_property": ["HSE06 single point (12 atoms, 16 k-points): 10 s on 16 vCPUs (Intel Xeon).", "HSE06 DFPT permittivity and Born charges with their ground state (12 atoms, 16 k-points, further k-points of its own for the field's response): 21 s on 16 vCPUs (AMD EPYC).", "Together these used 8.3 vCPU-minutes."]}}